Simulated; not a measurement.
{"material": "amorphous Sc₀.₇Ba₀.₃O₀.₈₂N₀.₃₅ on AlGaAs₂", "family": "amorphous insulators on silicon, germanium and other cubic channels", "design": {"channel": "AlGaAs2", "host": "Sc", "guest": "Ba", "share": 0.3, "nitrogen": 0.3}, "what": "one periodic stack of amorphous Sc₀.₇Ba₀.₃O₀.₈₂N₀.₃₅ and AlGaAs₂(001), with two interfaces", "formula": "Al24Ba18Ga24Sc42As40N24O57", "method": "A stack is periodic, with two abrupt interfaces on AlGaAs₂(001), and has no native oxide, interlayer, hydrogen or fixed charge. Both of the channel's faces end in Al and Ga. The insulator has just enough extra anions to take the electrons of the faces' cut bonds. The channel is an unstrained, ordered cell of eight atoms, and not a random alloy. The insulator was melted and quenched between the faces by the learned potential PET-MAD, with every mass set to 25 u, under restraints that keep the channel whole, its back bonds free of anions, the anions apart and the film unpolarised. Then r²SCAN relaxed it for up to about eight steps at one k-point, with the channel's inner planes held, and lined up the two sides by the potentials at their atoms. The insulator's edges are medians over 6 cells of the glass alone, which PET-MAD quenched and r²SCAN relaxed. They are from PBE0 with 1/ε∞ of exact exchange, in one snapshot of PET-MAD's zero-point and 300 K vibrations. The channel's edges are HSE06's at r²SCAN's lattice, with the valence edge raised as spin–orbit coupling raises r²SCAN's. The code is our DFT code, but for the channel's lattice and spin–orbit shift and the glass's ε∞, which are VASP's.", "check_against_measurements": {"summary": "This method failed its check, against internal photoemission from one group on 12 channels and photoemission from seven groups on silicon. Between channels, a change in the insulator's conduction edge over the channel's valence edge was 0.68 eV off (root mean square), where 0.5 was allowed and predicting no change gives 0.70. A change of insulator was 0.69 eV off for electrons, against 0.64, and 0.87 for holes, against 0.92. Without silica, both were about twice as far off as predicting no change. Against internal photoemission, the conduction edges of insulators other than silica lay 0.5 eV too low on silicon, on average, and 0.5 eV too high on germanium. Barriers for holes were 0.7 eV too high on average, and Al₂O₃'s and HfO₂'s on silicon 0.9 to 2.3 eV too high. Nine of the alloy channels weren't compared, SiGe among them. The channel's gap, which the barrier for electrons subtracts, is unchecked, as are the density, the permittivity and the bonds.", "properties": {}}, "caveats": ["The potential feels no long-range field, and it sets where the ions near the interface end up, and so the interface's dipole. Melting eight pairs again in r²SCAN moved their mean barriers by up to 0.7 eV, and the standard errors leave that out.", "A stack has a gap if r²SCAN gives it over 0.3 eV at its one k-point. The others are averaged in, and the mean is unsound if they are the majority.", "By our own rule, a cell is partly crystallised if its cations' strongest Bragg peak is over half a perfect crystal's. Glassy ones have 0.15 to 0.4 of it, and some lie between.", "The hybrid's gaps of these glasses can miss those of real films by about 2 eV either way. Silica's is 9.9 eV against a measured 8.9 (Afanas'ev and Stesmans, 2000)."], "this_stack": {"electron_barrier_ev": 0.77, "hole_barrier_ev": 0.969, "r2scan_gap_at_one_k_point_ev": 1.817}, "mean_of_all_stacks": {"electron_barrier_ev": 0.566, "hole_barrier_ev": 1.17, "percent_with_a_gap": 100.0}, "partly_crystallised": false, "strongest_bragg_peak_of_the_cations": 0.172, "mean_atom_of_the_channel_faces": {"bonds_to_insulator_anions": 1.812, "bonds_to_insulator_cations": 0.312, "bonds_along_the_face": 0.0, "share_with_under_four_bonds": 0.25}, "largest_force_left_ev_angstrom": 0.084, "quench_ps": 13.8, "structure_from_learned_potential": {"lattice_angstrom": [[11.347, 0.0, 0.0], [0.0, 11.347, 0.0], [0.0, 0.0, 34.817]], "sites_fractional": [["Al", 0.0226, 0.0324, 0.4126], ["Ga", 0.2229, 0.2171, 0.3847], ["Al", 0.029, 0.5085, 0.4107], ["Ga", 0.2313, 0.7318, 0.4042], ["Al", 0.4265, 0.9656, 0.4256], ["Ga", 0.8125, 0.3017, 0.4095], ["Al", 0.5013, 0.5378, 0.4079], ["Ga", 0.7211, 0.7365, 0.4014], ["As", 0.1259, 0.3857, 0.3612], ["As", 0.3863, 0.1049, 0.3676], ["As", 0.1139, 0.8795, 0.3695], ["As", 0.374, 0.6343, 0.3626], ["As", 0.6292, 0.3828, 0.3732], ["As", 0.8776, 0.1304, 0.37], ["As", 0.606, 0.8899, 0.3718], ["As", 0.8795, 0.6236, 0.3696], ["Al", 0.9967, 0.2487, 0.3249], ["Ga", 0.2466, 0.9932, 0.3258], ["Al", 0.9965, 0.7511, 0.327], ["Ga", 0.257, 0.5051, 0.323], ["Al", 0.5086, 0.2528, 0.3286], ["Ga", 0.7454, 0.0011, 0.3285], ["Al", 0.5046, 0.7588, 0.3256], ["Ga", 0.7496, 0.5006, 0.3276], ["As", 0.1246, 0.125, 0.2852], ["As", 0.3754, 0.375, 0.2852], ["As", 0.1246, 0.625, 0.2852], ["As", 0.3754, 0.875, 0.2852], ["As", 0.6246, 0.125, 0.2852], ["As", 0.8754, 0.375, 0.2852], ["As", 0.6246, 0.625, 0.2852], ["As", 0.8754, 0.875, 0.2852], ["Al", 0.0, 0.0, 0.2444], ["Ga", 0.25, 0.25, 0.2444], ["Al", 0.0, 0.5, 0.2444], ["Ga", 0.25, 0.75, 0.2444], ["Al", 0.5, 0.0, 0.2444], ["Ga", 0.75, 0.25, 0.2444], ["Al", 0.5, 0.5, 0.2444], ["Ga", 0.75, 0.75, 0.2444], ["As", 0.1246, 0.375, 0.2037], ["As", 0.3754, 0.125, 0.2037], ["As", 0.1246, 0.875, 0.2037], ["As", 0.3754, 0.625, 0.2037], ["As", 0.6246, 0.375, 0.2037], ["As", 0.8754, 0.125, 0.2037], ["As", 0.6246, 0.875, 0.2037], ["As", 0.8754, 0.625, 0.2037], ["Al", 0.0, 0.25, 0.163], ["Ga", 0.25, 0.0, 0.163], ["Al", 0.0, 0.75, 0.163], ["Ga", 0.25, 0.5, 0.163], ["Al", 0.5, 0.25, 0.163], ["Ga", 0.75, 0.0, 0.163], ["Al", 0.5, 0.75, 0.163], ["Ga", 0.75, 0.5, 0.163], ["As", 0.1246, 0.125, 0.1222], ["As", 0.3754, 0.375, 0.1222], ["As", 0.1246, 0.625, 0.1222], ["As", 0.3754, 0.875, 0.1222], ["As", 0.6246, 0.125, 0.1222], ["As", 0.8754, 0.375, 0.1222], ["As", 0.6246, 0.625, 0.1222], ["As", 0.8754, 0.875, 0.1222], ["Al", 0.9956, 0.997, 0.0815], ["Ga", 0.2521, 0.2489, 0.0831], ["Al", 0.9947, 0.5055, 0.0789], ["Ga", 0.2535, 0.7416, 0.0815], ["Al", 0.5086, 0.9901, 0.0815], ["Ga", 0.7508, 0.2508, 0.081], ["Al", 0.5041, 0.4977, 0.0821], ["Ga", 0.7538, 0.7503, 0.0764], ["As", 0.127, 0.3751, 0.0397], ["As", 0.3881, 0.1242, 0.045], ["As", 0.1174, 0.8556, 0.0423], ["As", 0.3816, 0.6149, 0.0386], ["As", 0.6231, 0.376, 0.0406], ["As", 0.865, 0.1157, 0.0402], ["As", 0.6166, 0.8686, 0.0328], ["As", 0.8759, 0.6245, 0.0316], ["Al", 0.0298, 0.2115, 0.0064], ["Ga", 0.2261, 0.0187, 0.0205], ["Al", 0.0203, 0.7395, 0.9875], ["Ga", 0.3086, 0.4373, 0.0061], ["Al", 0.4976, 0.2521, 0.9985], ["Ga", 0.6965, 0.0293, 0.9908], ["Al", 0.5126, 0.7139, 0.9908], ["Ga", 0.7141, 0.5154, 0.9936], ["Sc", 0.546, 0.6491, 0.9107], ["N", 0.8657, 0.9005, 0.8745], ["O", 0.4478, 0.7384, 0.8489], ["O", 0.3675, 0.9391, 0.539], ["Sc", 0.6719, 0.3807, 0.6376], ["Sc", 0.2594, 0.5342, 0.4715], ["O", 0.5058, 0.5764, 0.7842], ["O", 0.8642, 0.6965, 0.7816], ["Ba", 0.793, 0.0981, 0.6805], ["O", 0.0901, 0.0309, 0.9086], ["Ba", 0.0209, 0.5796, 0.8093], ["O", 0.5763, 0.8347, 0.7718], ["Sc", 0.7985, 0.8548, 0.9263], ["O", 0.8175, 0.9192, 0.7255], ["O", 0.9149, 0.6504, 0.6917], ["O", 0.5577, 0.2697, 0.6101], ["Sc", 0.3541, 0.4045, 0.9014], ["N", 0.5767, 0.0728, 0.7314], ["O", 0.7311, 0.4984, 0.4881], ["O", 0.5445, 0.5224, 0.6397], ["Ba", 0.9804, 0.7531, 0.4712], ["Sc", 0.2513, 0.1994, 0.9467], ["Ba", 0.1251, 0.0547, 0.7035], ["Sc", 0.5403, 0.4621, 0.8279], ["Sc", 0.4317, 0.7417, 0.7917], ["O", 0.5321, 0.7622, 0.5043], ["Sc", 0.5485, 0.1743, 0.9134], ["N", 0.752, 0.7594, 0.6213], ["O", 0.6304, 0.0268, 0.6314], ["O", 0.8196, 0.2285, 0.7493], ["O", 0.5185, 0.8085, 0.6836], ["N", 0.6085, 0.1655, 0.9723], ["N", 0.78, 0.5045, 0.6067], ["N", 0.4719, 0.0528, 0.4657], ["O", 0.9968, 0.0429, 0.647], ["Sc", 0.458, 0.3724, 0.5762], ["N", 0.1385, 0.1063, 0.987], ["O", 0.1953, 0.7517, 0.8917], ["Sc", 0.6745, 0.4134, 0.9059], ["O", 0.6095, 0.6328, 0.4256], ["Sc", 0.0409, 0.0332, 0.508], ["O", 0.7418, 0.2539, 0.4567], ["N", 0.2466, 0.6844, 0.8005], ["N", 0.3004, 0.4168, 0.6028], ["O", 0.8962, 0.1831, 0.8459], ["Sc", 0.3033, 0.6398, 0.8568], ["Ba", 0.1359, 0.5857, 0.5703], ["O", 0.7164, 0.0594, 0.8101], ["N", 0.6731, 0.3611, 0.6941], ["Sc", 0.7631, 0.5329, 0.5445], ["Sc", 0.4503, 0.6527, 0.5422], ["Sc", 0.6895, 0.9656, 0.7605], ["N", 0.5095, 0.7735, 0.5883], ["O", 0.1755, 0.3957, 0.4979], ["N", 0.5652, 0.5195, 0.5532], ["O", 0.6363, 0.7978, 0.9066], ["O", 0.9045, 0.4295, 0.5385], ["Sc", 0.9168, 0.3697, 0.5932], ["O", 0.7876, 0.7085, 0.5315], ["Sc", 0.9939, 0.0151, 0.9553], ["Sc", 0.4525, 0.9352, 0.7188], ["N", 0.6401, 0.5445, 0.8691], ["Ba", 0.5401, 0.3346, 0.478], ["O", 0.7815, 0.416, 0.9541], ["N", 0.1399, 0.6127, 0.4323], ["O", 0.9616, 0.2057, 0.495], ["Sc", 0.0906, 0.2674, 0.4662], ["O", 0.1873, 0.1473, 0.5064], ["Sc", 0.7873, 0.2197, 0.8038], ["Ba", 0.018, 0.4512, 0.9436], ["Ba", 0.927, 0.4017, 0.7091], ["O", 0.0774, 0.8315, 0.7407], ["Ba", 0.5847, 0.5946, 0.7139], ["O", 0.1271, 0.1475, 0.4221], ["N", 0.6068, 0.606, 0.9658], ["O", 0.9446, 0.9805, 0.5551], ["Ba", 0.1068, 0.1607, 0.8533], ["Sc", 0.3644, 0.0978, 0.5099], ["N", 0.9504, 0.387, 0.4362], ["Sc", 0.7885, 0.2226, 0.9546], ["Sc", 0.1855, 0.8482, 0.7872], ["N", 0.0789, 0.258, 0.5866], ["O", 0.3503, 0.5339, 0.6959], ["O", 0.3577, 0.4546, 0.8431], ["O", 0.252, 0.677, 0.6289], ["Sc", 0.366, 0.5503, 0.6408], ["O", 0.965, 0.2413, 0.9613], ["O", 0.1219, 0.6317, 0.9726], ["Sc", 0.1547, 0.3429, 0.6331], ["Sc", 0.6627, 0.1365, 0.5899], ["Ba", 0.2995, 0.4435, 0.7634], ["O", 0.4473, 0.2823, 0.7504], ["O", 0.6361, 0.3181, 0.8029], ["Sc", 0.6226, 0.2681, 0.7408], ["Ba", 0.4835, 0.1214, 0.8058], ["Sc", 0.9685, 0.1126, 0.5977], ["O", 0.1376, 0.8847, 0.5026], ["O", 0.6549, 0.0225, 0.5443], ["Ba", 0.4251, 0.9126, 0.8983], ["N", 0.289, 0.6561, 0.5134], ["O", 0.1254, 0.9386, 0.8323], ["Ba", 0.1558, 0.6521, 0.7007], ["Ba", 0.4147, 0.2215, 0.6778], ["O", 0.3733, 0.1264, 0.9154], ["O", 0.5897, 0.0554, 0.8753], ["Sc", 0.6284, 0.6252, 0.6034], ["N", 0.3557, 0.5752, 0.913], ["Sc", 0.6692, 0.6726, 0.4802], ["N", 0.3949, 0.2566, 0.5362], ["N", 0.3719, 0.3271, 0.9724], ["Sc", 0.5382, 0.8935, 0.5434], ["O", 0.3438, 0.9023, 0.7668], ["O", 0.192, 0.3203, 0.9092], ["O", 0.7307, 0.2408, 0.9016], ["O", 0.3341, 0.0015, 0.6815], ["O", 0.3301, 0.8428, 0.4355], ["Sc", 0.052, 0.8775, 0.8831], ["Sc", 0.8558, 0.3581, 0.4862], ["N", 0.8157, 0.2214, 0.6074], ["Sc", 0.2148, 0.2892, 0.5451], ["O", 0.4121, 0.4865, 0.4453], ["Ba", 0.7082, 0.7554, 0.8339], ["Sc", 0.2616, 0.6913, 0.9423], ["O", 0.0745, 0.4897, 0.7515], ["Sc", 0.8545, 0.8194, 0.5746], ["Sc", 0.777, 0.0622, 0.8707], ["N", 0.8031, 0.0304, 0.9467], ["O", 0.9648, 0.9827, 0.4561], ["Sc", 0.6065, 0.8561, 0.6369], ["Sc", 0.8858, 0.6326, 0.6351], ["Sc", 0.9086, 0.7754, 0.7344], ["Ba", 0.7231, 0.0272, 0.4686], ["O", 0.7648, 0.7877, 0.4512], ["O", 0.5178, 0.338, 0.8926], ["O", 0.1842, 0.2621, 0.6816], ["N", 0.9738, 0.8343, 0.949], ["O", 0.9782, 0.7202, 0.5943], ["O", 0.4134, 0.7777, 0.9576], ["Ba", 0.2992, 0.8836, 0.6155], ["O", 0.0186, 0.4637, 0.6345], ["Sc", 0.2966, 0.8274, 0.4953]]}, "structure_after_r2scan": {"lattice_angstrom": [[11.347, 0.0, 0.0], [0.0, 11.347, 0.0], [0.0, 0.0, 34.817]], "sites_fractional": [["Al", 0.0213, 0.0345, 0.4131], ["Ga", 0.224, 0.2189, 0.3861], ["Al", 0.0277, 0.511, 0.4112], ["Ga", 0.23, 0.7319, 0.4041], ["Al", 0.4295, 0.9584, 0.4245], ["Ga", 0.8118, 0.3041, 0.4108], ["Al", 0.5029, 0.5409, 0.4083], ["Ga", 0.7242, 0.7367, 0.4026], ["As", 0.1273, 0.3864, 0.3619], ["As", 0.3863, 0.1064, 0.3686], ["As", 0.1135, 0.8811, 0.3697], ["As", 0.3733, 0.6341, 0.3626], ["As", 0.6299, 0.3845, 0.3734], ["As", 0.8768, 0.1334, 0.3704], ["As", 0.6083, 0.8874, 0.3718], ["As", 0.879, 0.6243, 0.3695], ["Al", 0.9975, 0.2493, 0.3253], ["Ga", 0.2467, 0.9943, 0.3261], ["Al", 0.9968, 0.7517, 0.3271], ["Ga", 0.2574, 0.5047, 0.323], ["Al", 0.5088, 0.2533, 0.329], ["Ga", 0.7464, 0.0021, 0.3288], ["Al", 0.5044, 0.7579, 0.3257], ["Ga", 0.75, 0.5013, 0.3276], ["As", 0.1246, 0.125, 0.2852], ["As", 0.3754, 0.375, 0.2852], ["As", 0.1246, 0.625, 0.2852], ["As", 0.3754, 0.875, 0.2852], ["As", 0.6246, 0.125, 0.2852], ["As", 0.8754, 0.375, 0.2852], ["As", 0.6246, 0.625, 0.2852], ["As", 0.8754, 0.875, 0.2852], ["Al", 0.0, 0.0, 0.2444], ["Ga", 0.25, 0.25, 0.2444], ["Al", 0.0, 0.5, 0.2444], ["Ga", 0.25, 0.75, 0.2444], ["Al", 0.5, 0.0, 0.2444], ["Ga", 0.75, 0.25, 0.2444], ["Al", 0.5, 0.5, 0.2444], ["Ga", 0.75, 0.75, 0.2444], ["As", 0.1246, 0.375, 0.2037], ["As", 0.3754, 0.125, 0.2037], ["As", 0.1246, 0.875, 0.2037], ["As", 0.3754, 0.625, 0.2037], ["As", 0.6246, 0.375, 0.2037], ["As", 0.8754, 0.125, 0.2037], ["As", 0.6246, 0.875, 0.2037], ["As", 0.8754, 0.625, 0.2037], ["Al", 0.0, 0.25, 0.163], ["Ga", 0.25, 0.0, 0.163], ["Al", 0.0, 0.75, 0.163], ["Ga", 0.25, 0.5, 0.163], ["Al", 0.5, 0.25, 0.163], ["Ga", 0.75, 0.0, 0.163], ["Al", 0.5, 0.75, 0.163], ["Ga", 0.75, 0.5, 0.163], ["As", 0.1246, 0.125, 0.1222], ["As", 0.3754, 0.375, 0.1222], ["As", 0.1246, 0.625, 0.1222], ["As", 0.3754, 0.875, 0.1222], ["As", 0.6246, 0.125, 0.1222], ["As", 0.8754, 0.375, 0.1222], ["As", 0.6246, 0.625, 0.1222], ["As", 0.8754, 0.875, 0.1222], ["Al", 0.9956, 0.9971, 0.081], ["Ga", 0.2519, 0.2493, 0.0828], ["Al", 0.9948, 0.5061, 0.0788], ["Ga", 0.2552, 0.7407, 0.0817], ["Al", 0.5092, 0.9894, 0.081], ["Ga", 0.7498, 0.2516, 0.081], ["Al", 0.5037, 0.4979, 0.0818], ["Ga", 0.7533, 0.7523, 0.0763], ["As", 0.1269, 0.376, 0.0401], ["As", 0.3898, 0.1262, 0.0452], ["As", 0.1198, 0.8558, 0.0429], ["As", 0.3814, 0.6158, 0.0383], ["As", 0.6225, 0.3761, 0.0406], ["As", 0.8643, 0.1168, 0.0403], ["As", 0.618, 0.8692, 0.0317], ["As", 0.8768, 0.6283, 0.0324], ["Al", 0.0303, 0.2132, 0.0069], ["Ga", 0.2284, 0.0193, 0.0206], ["Al", 0.0232, 0.7441, 0.9881], ["Ga", 0.3055, 0.4402, 0.0051], ["Al", 0.4944, 0.2532, 0.9982], ["Ga", 0.6982, 0.0332, 0.9894], ["Al", 0.5147, 0.7104, 0.9903], ["Ga", 0.7161, 0.5189, 0.9952], ["Sc", 0.5448, 0.6611, 0.9103], ["N", 0.8733, 0.9055, 0.8751], ["O", 0.4538, 0.742, 0.8527], ["O", 0.3696, 0.9483, 0.5423], ["Sc", 0.6752, 0.3841, 0.6387], ["Sc", 0.2614, 0.5411, 0.4718], ["O", 0.5135, 0.5838, 0.7872], ["O", 0.8675, 0.6995, 0.7809], ["Ba", 0.7953, 0.1042, 0.6821], ["O", 0.1006, 0.0396, 0.909], ["Ba", 0.0289, 0.5932, 0.8093], ["O", 0.5833, 0.8456, 0.7742], ["Sc", 0.8059, 0.8599, 0.9266], ["O", 0.8267, 0.9292, 0.7281], ["O", 0.9198, 0.6546, 0.6923], ["O", 0.56, 0.2734, 0.6113], ["Sc", 0.3501, 0.4076, 0.9009], ["N", 0.5865, 0.0789, 0.7331], ["O", 0.7358, 0.504, 0.4887], ["O", 0.5491, 0.5265, 0.6401], ["Ba", 0.9877, 0.7597, 0.4739], ["Sc", 0.2462, 0.2011, 0.9452], ["Ba", 0.1299, 0.0547, 0.7027], ["Sc", 0.5439, 0.4647, 0.8316], ["Sc", 0.4405, 0.7483, 0.7945], ["O", 0.5355, 0.7689, 0.5052], ["Sc", 0.5495, 0.1864, 0.9125], ["N", 0.7575, 0.7629, 0.6214], ["O", 0.6357, 0.0296, 0.6319], ["O", 0.821, 0.2402, 0.7531], ["O", 0.5288, 0.8127, 0.6851], ["N", 0.6061, 0.1681, 0.972], ["N", 0.7834, 0.5078, 0.6071], ["N", 0.4654, 0.0304, 0.4687], ["O", 0.9989, 0.0438, 0.6469], ["Sc", 0.461, 0.3771, 0.5776], ["N", 0.1393, 0.1087, 0.9881], ["O", 0.1943, 0.7536, 0.8919], ["Sc", 0.666, 0.4295, 0.9119], ["O", 0.6113, 0.6349, 0.4265], ["Sc", 0.0446, 0.0396, 0.5077], ["O", 0.7399, 0.2578, 0.4576], ["N", 0.2571, 0.6923, 0.8013], ["N", 0.303, 0.4231, 0.6037], ["O", 0.9005, 0.1911, 0.8495], ["Sc", 0.3058, 0.645, 0.8579], ["Ba", 0.1446, 0.5932, 0.5716], ["O", 0.7206, 0.0704, 0.8127], ["N", 0.6749, 0.3643, 0.6954], ["Sc", 0.7675, 0.537, 0.5451], ["Sc", 0.4539, 0.6602, 0.543], ["Sc", 0.6988, 0.9752, 0.7634], ["N", 0.5153, 0.779, 0.5892], ["O", 0.177, 0.4033, 0.4975], ["N", 0.5678, 0.5245, 0.553], ["O", 0.6419, 0.8053, 0.9089], ["O", 0.9069, 0.4316, 0.5392], ["Sc", 0.9204, 0.3742, 0.594], ["O", 0.7894, 0.7129, 0.5322], ["Sc", 0.9966, 0.0256, 0.9543], ["Sc", 0.4645, 0.9393, 0.721], ["N", 0.646, 0.5528, 0.8717], ["Ba", 0.546, 0.3519, 0.4815], ["O", 0.7871, 0.4194, 0.9574], ["N", 0.1381, 0.6147, 0.4325], ["O", 0.9643, 0.2104, 0.4949], ["Sc", 0.0924, 0.2738, 0.4659], ["O", 0.1896, 0.1564, 0.5062], ["Sc", 0.7896, 0.2314, 0.8077], ["Ba", 0.0167, 0.4539, 0.9434], ["Ba", 0.9285, 0.4084, 0.7114], ["O", 0.0841, 0.8315, 0.7419], ["Ba", 0.589, 0.5979, 0.7154], ["O", 0.1255, 0.1494, 0.4222], ["N", 0.6056, 0.5994, 0.9648], ["O", 0.9492, 0.9842, 0.5548], ["Ba", 0.1128, 0.1671, 0.8523], ["Sc", 0.3635, 0.1012, 0.5107], ["N", 0.9502, 0.3894, 0.4365], ["Sc", 0.7878, 0.2297, 0.955], ["Sc", 0.195, 0.8555, 0.7874], ["N", 0.0832, 0.2603, 0.587], ["O", 0.358, 0.5383, 0.6975], ["O", 0.3556, 0.4618, 0.8438], ["O", 0.2583, 0.6824, 0.6307], ["Sc", 0.3715, 0.5545, 0.6424], ["O", 0.9658, 0.2404, 0.9618], ["O", 0.1215, 0.6333, 0.973], ["Sc", 0.1581, 0.3464, 0.6335], ["Sc", 0.666, 0.1417, 0.5908], ["Ba", 0.3097, 0.453, 0.7655], ["O", 0.4505, 0.2834, 0.753], ["O", 0.6378, 0.3269, 0.8053], ["Sc", 0.6277, 0.2729, 0.7433], ["Ba", 0.4841, 0.1227, 0.8068], ["Sc", 0.9711, 0.1154, 0.5979], ["O", 0.1497, 0.8983, 0.4997], ["O", 0.6574, 0.0306, 0.5446], ["Ba", 0.4307, 0.9233, 0.9003], ["N", 0.2936, 0.6649, 0.5136], ["O", 0.134, 0.9449, 0.8329], ["Ba", 0.1582, 0.6526, 0.701], ["Ba", 0.4197, 0.2248, 0.68], ["O", 0.3724, 0.1411, 0.9125], ["O", 0.5942, 0.0616, 0.8774], ["Sc", 0.6329, 0.6291, 0.6038], ["N", 0.3539, 0.5777, 0.914], ["Sc", 0.6735, 0.6774, 0.4816], ["N", 0.3974, 0.2626, 0.5369], ["N", 0.3688, 0.3271, 0.9725], ["Sc", 0.5401, 0.9021, 0.544], ["O", 0.3536, 0.9111, 0.7691], ["O", 0.186, 0.3262, 0.9097], ["O", 0.7265, 0.2559, 0.9033], ["O", 0.3431, 0.0046, 0.684], ["O", 0.3326, 0.8366, 0.4336], ["Sc", 0.0592, 0.8854, 0.8832], ["Sc", 0.8581, 0.3604, 0.4871], ["N", 0.819, 0.2264, 0.6086], ["Sc", 0.2161, 0.2958, 0.5449], ["O", 0.4124, 0.4903, 0.4454], ["Ba", 0.7165, 0.7585, 0.8348], ["Sc", 0.2607, 0.6952, 0.9426], ["O", 0.0821, 0.4907, 0.7538], ["Sc", 0.8585, 0.8236, 0.5749], ["Sc", 0.7815, 0.0684, 0.8731], ["N", 0.8044, 0.0369, 0.945], ["O", 0.9638, 0.9863, 0.4565], ["Sc", 0.6134, 0.8597, 0.6377], ["Sc", 0.8914, 0.636, 0.6352], ["Sc", 0.9133, 0.7816, 0.7344], ["Ba", 0.7233, 0.0295, 0.4696], ["O", 0.7709, 0.7895, 0.4516], ["O", 0.517, 0.3513, 0.8915], ["O", 0.1873, 0.263, 0.6816], ["N", 0.9792, 0.8427, 0.9503], ["O", 0.981, 0.7221, 0.5935], ["O", 0.4177, 0.7771, 0.9571], ["Ba", 0.3116, 0.8895, 0.6181], ["O", 0.023, 0.4685, 0.6349], ["Sc", 0.31, 0.8384, 0.4943]]}, "definitions": "The barrier for holes is the channel's valence edge less the insulator's, and that for electrons is the insulator's conduction edge less the channel's. By our own rule, the glass's valence edge passes over one filled level for every 20 anions, which in oxides usually puts it 0.2 to 0.7 eV under the highest, and with nitrogen can put it further. Its conduction edge passes over up to as many empty levels that are spread over fewer than ten atoms.", "run_times": ["r²SCAN and HSE06 on the channel's crystal in our DFT code (8 atoms): 41 s on 16 vCPUs (AMD EPYC).", "melt, quench and vibrations of the glass with PET-MAD, 6 runs (102 atoms): 1,919 to 2,031 s each on 4 vCPUs (AMD EPYC).", "r²SCAN relaxation of the glass in our DFT code, 6 runs (102 atoms): 151 to 1,035 s each on 16 vCPUs (AMD EPYC, Intel Xeon).", "levels of the glass in our DFT code, once with HSE06 and twice with dielectric-dependent PBE0, 6 runs (102 atoms): 295 to 600 s each on 16 vCPUs (AMD EPYC, Intel Xeon).", "melt and quench of the insulator on the channel with PET-MAD, 10 runs (229 atoms): 680 to 1,162 s each on 16 vCPUs (AMD EPYC, Intel Xeon).", "r²SCAN relaxation of the stack in our DFT code, 10 runs (229 atoms): 217 to 605 s each on 16 vCPUs (AMD EPYC, Intel Xeon)."]}